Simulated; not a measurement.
{"formula": "KGaP4O12", "space_group": "C2/m", "property": "electric field gradients and quadrupole couplings", "method": {"name": "r²SCAN", "program": "dft", "known_error": "In our tests on 74 crystals, 83 quadrupole couplings of various elements lay typically 10% from the measured ones, and within 25% four times in five, though small ones can be far off."}, "notes": ["The gradients are for atoms at rest. Vzz is the tensor's principal value of largest size. A coupling is the size of eQVzz/h, for the isotope's tabulated quadrupole moment Q (Stone, IAEA, INDC(NDS)-0833, 2021). A site's number counts its element's sites in the structure's order.", "The remaining notes are on the crystal's structure and ground state.", "The gap in r²SCAN is typically 20 to 30% too narrow, by our tests."], "caution": "Some of these results are doubtful; see the notes after them.", "structure": {"cell": {"a": 16.828, "b": 12.285, "c": 5.134, "beta": 101.08}, "sites": [["K", "4i", 0.0912, 0, 0.7429], ["Ga", "4e", 0.25, 0.25, 0], ["P", "8j", 0.0773, 0.2223, 0.1641], ["P", "8j", 0.1897, 0.3799, 0.4689], ["O", "4g", 0, 0.2851, 0], ["O", "4i", 0.3414, 0, 0.6086], ["O", "8j", 0.0539, 0.1229, 0.2881], ["O", "8j", 0.1081, 0.3149, 0.3821], ["O", "8j", 0.1381, 0.2124, 0.9841], ["O", "8j", 0.2164, 0.3743, 0.7628], ["O", "8j", 0.249, 0.152, 0.694]], "relaxed_in": "r²SCAN", "starting_structure": "a measured one from the Crystallography Open Database"}, "values": {"sites": {"K": {"Vzz_1e21_V_per_m2": 1.08, "asymmetry": 0.92, "isotope": "39K", "quadrupole_coupling_size_MHz": 1.58, "highest_NQR_line_MHz": 0.895}, "Ga": {"Vzz_1e21_V_per_m2": -2.85, "asymmetry": 0.81, "Vzz_axis": "at 13° to its shortest bond (to O)", "isotope": "69Ga", "quadrupole_coupling_size_MHz": 11.8, "highest_NQR_line_MHz": 6.5}, "P1": {"Vzz_1e21_V_per_m2": -7.84, "asymmetry": 0.46}, "P2": {"Vzz_1e21_V_per_m2": -6.17, "asymmetry": 0.48}, "O1": {"Vzz_1e21_V_per_m2": 12.9, "asymmetry": 0.59, "isotope": "17O", "quadrupole_coupling_size_MHz": 7.99, "highest_NQR_line_MHz": 2.26}, "O2": {"Vzz_1e21_V_per_m2": 14.1, "asymmetry": 0.42, "isotope": "17O", "quadrupole_coupling_size_MHz": 8.71, "highest_NQR_line_MHz": 2.53}, "O3": {"Vzz_1e21_V_per_m2": 7.42, "asymmetry": 0.23, "isotope": "17O", "quadrupole_coupling_size_MHz": 4.59, "highest_NQR_line_MHz": 1.36}, "O4": {"Vzz_1e21_V_per_m2": 13.8, "asymmetry": 0.33, "isotope": "17O", "quadrupole_coupling_size_MHz": 8.52, "highest_NQR_line_MHz": 2.51}, "O5": {"Vzz_1e21_V_per_m2": 10.4, "asymmetry": 0.46, "isotope": "17O", "quadrupole_coupling_size_MHz": 6.41, "highest_NQR_line_MHz": 1.85}, "O6": {"Vzz_1e21_V_per_m2": 9.85, "asymmetry": 0.34, "isotope": "17O", "quadrupole_coupling_size_MHz": 6.1, "highest_NQR_line_MHz": 1.79}, "O7": {"Vzz_1e21_V_per_m2": 9.79, "asymmetry": 0.36, "isotope": "17O", "quadrupole_coupling_size_MHz": 6.06, "highest_NQR_line_MHz": 1.77}}}, "ground_state": {"method": "r²SCAN", "program": "dft", "energy_above_hull_meV_per_atom": 0, "magnetic_order": "none"}, "notes_on_the_results": {"notes": ["By Löwdin's projections, Ga's p orbital along the axis of Vzz holds 0.41 electrons, and the two across it 0.41 each on average. These counts move charge from anions to cations, so they compare only between sites with like neighbours, and to about 0.03 electron. In our tests an imbalance of under 0.2 electron followed the gradient poorly.", "Where the asymmetry is near 1, Vzz's sign and axis say little."]}, "run_times": {"this_property": ["r²SCAN single point with electric field gradients (36 atoms, 81 k-points): 13 s on 16 vCPUs (AMD EPYC).", "r²SCAN single point (36 atoms, 81 k-points): 20 s on 16 vCPUs (AMD EPYC).", "Together these used 8.8 vCPU-minutes."]}}